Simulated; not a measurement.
{"formula": "LiVO(PO4)", "space_group": "P-1", "property": "refractive index and optical absorption", "method": {"name": "r²SCAN+U by independent particles, moved to HSE06's gap, without excitons, local fields, phonons or spin–orbit coupling", "program": "dft", "known_error": "We have no test on magnets, and in our tests on 54 other crystals with direct gaps over 1.2 eV, it missed the refractive index measured below the gap by 3% on average."}, "notes": ["In a magnet one shift for all transitions is crude, and those within an ion's own shell, which colour many such crystals, are missing.", "The onsets share the error of HSE06's gap. In our tests on seven magnetic oxides of Ti or V, HSE06's gap was 0.9 to 2.2 eV wider than the measured one.", "Coordinates of k are in the reciprocal axes of the conventional cell.", "The remaining notes are on the crystal's structure and ground state.", "r²SCAN+U can choose the wrong magnetic order, or give one to a crystal that really has none.", "A U can give moments to a compound with one d electron that really has none, as it does the metal SrVO₃, and VO₂, whose ions really pair."], "caution": "The crystal's structure or ground state is in some doubt; see the notes after the results.", "values": {"refractive_index_at_long_wavelengths": 1.86, "electronic_permittivity": 3.46, "refractive_index_at_589_nm": 1.9, "refractive_index_at_589_nm_by_polarisation": {"at 33° from c": 1.82, "at 39° from a": 1.82, "at 5° from b": 2.05}, "birefringence_at_long_wavelengths": 0.213, "birefringence_at_589_nm": 0.236, "abbe_number": 29, "onset_of_direct_absorption_at_1_per_μm_eV": 3.4, "onset_above_band_gap_eV": 0.18, "onset_of_direct_absorption_at_10_per_μm_eV": 4.99, "direct_absorption_at_589_nm_per_μm": 0, "efficiency_of_an_ideal_solar_cell_0.5_μm_thick_by_direct_absorption_percent": 1.4}, "structure": {"cell": {"a": 6.833, "b": 7.123, "c": 7.823, "alpha": 90.01, "beta": 88.63, "gamma": 62.93}, "sites": [["Li", "2i", 0.1904, 0.3191, 0.4298], ["Li", "2i", 0.2943, 0.7898, 0.0721], ["V", "2i", 0.2508, 0.5292, 0.7661], ["V", "2i", 0.2553, 0.0256, 0.7368], ["P", "2i", 0.2322, 0.7418, 0.4079], ["P", "2i", 0.2701, 0.2526, 0.0933], ["O", "2i", 0.0544, 0.4126, 0.1793], ["O", "2i", 0.0706, 0.85, 0.2633], ["O", "2i", 0.1454, 0.6167, 0.5241], ["O", "2i", 0.2437, 0.0811, 0.9913], ["O", "2i", 0.2268, 0.7589, 0.8326], ["O", "2i", 0.2676, 0.2415, 0.674], ["O", "2i", 0.2674, 0.9032, 0.5131], ["O", "2i", 0.3672, 0.3642, 0.9745], ["O", "2i", 0.423, 0.157, 0.2452], ["O", "2i", 0.4435, 0.5903, 0.3133]], "relaxed_in": "r²SCAN+U (U = 1 eV on V)", "starting_structure": "a calculated one from the Materials Project"}, "ground_state": {"method": "r²SCAN+U", "program": "dft", "energy_above_hull_meV_per_atom": 11, "magnetic_order": "antiferromagnetic"}, "notes_on_the_results": {"notes": ["Every transition is moved up by 1.60 eV, which makes the least direct gap 3.22 eV, as in HSE06. That is also its band gap, to within 0.02 eV.", "The transition across r²SCAN+U's least direct gap, at the zone-boundary point k = (0.5, 0, 0), is forbidden or nearly so: its Kane energy 2|p|²/m is under 0.01 eV. No transition at that point up to 3.0 eV higher has a mean Kane energy of 1 eV.", "Some polarisation reaches 1 per μm at 3.36 eV, and at 4.76 eV all of them do, a spread of 1.40 eV. The first polarisation lies at 9° from b and the last at 19° from b, 20° apart. In between, the strongest absorption falls back to 0.71 per μm, at 4.00 eV.", "Up to 10 eV, the mean ε₂, smoothed by 0.1 eV, has peaks of 3.4 at 6.8 eV and 2.8 at 8.7 eV.", "The remaining notes are on the crystal's structure and ground state.", "The crystal lies 11 meV per atom above another structure of this formula, one from the Materials Project in space group Pnma."]}, "run_times": {"this_property": ["HSE06 single point with band energies (32 atoms, 3×3×3 k-mesh, bands at 9 k-points, spin-polarised): 2.3 min on 16 vCPUs (AMD EPYC).", "r²SCAN+U single point with independent-particle optics (32 atoms, 120 k-points, 60-point k-mesh for the optics, 203 bands, k·p interpolation between the k-points, spin-polarised): 2.7 min on 16 vCPUs (AMD EPYC).", "r²SCAN+U single point with independent-particle optics (32 atoms, 120 k-points, 1 k-point for the optics, 63 empty bands, spin-polarised): 3.7 min on 16 vCPUs (AMD EPYC).", "Together these used 2.3 vCPU-hours."]}}